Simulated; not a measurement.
{"formula": "Ca5P3", "space_group": "I4/mcm", "property": "orbital make-up of the electronic states", "method": {"name": "r²SCAN+rVV10, with Löwdin's projections of the states", "program": "our DFT code", "known_error": "In our tests on 61 crystals, our DFT code and VASP agreed within 0.05 eV on a centre and 1 point on a share nine times in ten, but another choice of orbitals often changes a share by 10 to 60% of itself, and typically moves a centre by 0.1 eV, or by 0.3 for an early metal's d and 0.7 for a metal's p."}, "notes": ["Our DFT code projects the states on free atoms' orbitals, made orthogonal by Löwdin's method, and our own script averages over energy, so counts and shares are approximate.", "A shell's centre is the mean energy of the middle 80% of its filled states, over all its element's atoms, and its marks are the means around their 10% and 90% points. Its count includes its share of the bonds, so a formally empty shell has one too.", "Energies are from the valence-band top, and states are counted down to −17 eV. A shell may have gaps between its marks, so its centre is a mean and needn't be a level. Weight in a distant band can pull a mark far out, and the centre too.", "The shares of the highest filled and the lowest empty state are means over any states that are degenerate with them. Those within 0.3 eV can differ, since a flatter band nearby can outweigh that state.", "The rest of the states lies in shells that aren't named, such as most elements' outer s, or in no orbital, as between the atoms. Most metals' empty p shells aren't projected on, so their neighbours' counts and shares take in part of that weight.", "The empty d shell of Ca is projected on for the shares, and not for the counts.", "The d shell of Ca is wide enough to take in part of the neighbours' states, so its weight in the filled states can be too high.", "The remaining notes are on the crystal's structure and ground state.", "r²SCAN+rVV10 can choose the wrong magnetic order, or give one to a crystal that really has none."], "structure": {"cell": {"a": 7.776, "c": 13.055}, "sites": [["Ca", "4c", 0, 0, 0], ["Ca", "16l", 0.1546, 0.6546, 0.1379], ["P", "4a", 0, 0, 0.25], ["P", "8h", 0.3451, 0.8451, 0]], "relaxed_in": "r²SCAN+rVV10", "starting_structure": "a calculated one from the Open Quantum Materials Database"}, "values": {"filled_shells": {"P 3p": {"electrons_per_atom": 4.9, "centre_eV": -2.1, "lower_mark_eV": -3.3, "upper_mark_eV": -1.1}}, "shares_within_0.3_eV_of_the_valence_band_top_percent": {"Ca 3d": 41, "P 3p": 28, "the rest": 31}, "shares_within_0.3_eV_of_the_conduction_band_bottom_percent": {"Ca 3d": 57, "P 3p": 6, "the rest": 37}, "shares_of_the_highest_filled_state_percent": {"Ca 3d": 43, "P 3p": 27, "the rest": 30}, "shares_of_the_lowest_empty_state_percent": {"Ca 3d": 60, "P 3p": 3, "the rest": 37}}, "ground_state": {"method": "r²SCAN+rVV10", "program": "our DFT code", "energy_above_hull_meV_per_atom": 53, "magnetic_order": "antiferromagnetic"}, "notes_on_the_results": {"notes": ["The remaining notes are on the crystal's structure and ground state.", "The crystal lies 53 meV per atom above another structure of this formula, one built by analogy with a form of Ca₅As₃, in space group P6_3/mcm.", "Each spin is spread over several atoms or lies between them. The spin density's absolute value adds up to 0.90 μB per formula unit, and the moments within atomic spheres, without their signs, to 0.16. The state that counts as parallel spins has a net moment of 1.00 μB per formula unit."]}, "run_times": {"this_property": ["Our DFT code, r²SCAN+rVV10 single point with density of states, 2 runs (32 atoms, 48 k-points, 245-point k-mesh for the density of states, spin-polarised): 3.5 to 5.2 min each on 16 vCPUs (Intel Xeon).", "Of these, the runs added for the analysis of the shells (methods run: r²SCAN+rVV10) used 56 vCPU-minutes.", "Of these, the runs added for the analysis of the band edges (methods run: r²SCAN+rVV10) used 83 vCPU-minutes.", "A calculation may also rest on runs that weren't added for it."]}}